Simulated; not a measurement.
{"formula": "Sc5Mg4Pt4", "space_group": "I4/m", "property": "electric field gradients and quadrupole couplings", "method": {"name": "r²SCAN", "program": "dft", "known_error": "These runs use's own PAW data, which differ from the ground state's."}, "notes": ["The gradients are for atoms at rest. Vzz is the tensor's principal value of largest size. A coupling is the size of eQVzz/h, for the isotope's tabulated quadrupole moment Q (Stone, IAEA, INDC(NDS)-0833, 2021). A site's number counts its element's sites in the structure's order.", "Spin–orbit coupling is left out, which can move the gradients at and beside Pt. In our tests it moved some heavy elements' by next to nothing, and Bi's in Bi₂Se₃ by over half.", "We haven't compared a gradient at Pt with measurement, so the known error doesn't cover it."], "caution": "Some of these results are doubtful; see the notes after them.", "structure": {"cell": {"a": 10.644, "c": 4.448}, "sites": [["Sc", "2a", 0, 0, 0], ["Sc", "8h", 0.303, 0.3751, 0], ["Mg", "8h", 0.1072, 0.5964, 0], ["Pt", "8h", 0.083, 0.2397, 0]], "relaxed_in": "r²SCAN", "starting_structure": "a calculated one from the Alexandria database"}, "values": {"sites": {"Sc1": {"Vzz_1e21_V_per_m2": 5.23, "asymmetry": 0.0, "isotope": "45Sc", "quadrupole_coupling_size_MHz": 27.8, "highest_NQR_line_MHz": 5.97}, "Sc2": {"Vzz_1e21_V_per_m2": 1.59, "asymmetry": 0.64, "isotope": "45Sc", "quadrupole_coupling_size_MHz": 8.44, "highest_NQR_line_MHz": 1.73}, "Mg": {"Vzz_1e21_V_per_m2": 2.07, "asymmetry": 0.28, "isotope": "25Mg", "quadrupole_coupling_size_MHz": 9.96, "highest_NQR_line_MHz": 2.94}, "Pt": {"Vzz_1e21_V_per_m2": 22.1, "asymmetry": 0.98}}}, "ground_state": {"method": "r²SCAN", "program": "dft", "energy_above_hull_meV_per_atom": 20, "magnetic_order": "none"}, "notes_on_the_results": {"notes": ["By Löwdin's projections in the DFT code, Pt's d orbitals hold 9.18 electrons, and dxy + dx²−y² − (dxz + dyz)/2 − dz² is +0.03, with z along the axis of Vzz. These counts move charge from anions to cations, so they compare only between sites with like neighbours, and to about 0.03 electron. A positive imbalance makes Vzz more positive, but uneven p orbitals, which aren't counted, often outweigh it.", "The gradient at Pt is what is left of large parts that cancel.", "At Sc1, Sc2 and Mg, a coarser mesh of k-points may change the gradient by up to a quarter, or by 0.04 × 10²¹ V/m² where it is small.", "Where the asymmetry is near 1, Vzz's sign and axis say little."]}, "run_times": {"this_property": ["r²SCAN single point with electric field gradients (13 atoms, 1,029 k-points): 2.6 min on 4 vCPUs (Intel Xeon).", "r²SCAN single point with electric field gradients on a coarser k-mesh as a check (13 atoms, 375 k-points): 50 s on 4 vCPUs (Intel Xeon).", "r²SCAN single point (13 atoms, 375 k-points): 12 s on 16 vCPUs (AMD EPYC).", "Together these used 17 vCPU-minutes."]}}